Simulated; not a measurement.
{"formula": "ScTiSb", "space_group": "P4/nmm", "property": "magnetic ordering temperature, exchange couplings and magnons", "method": {"name": "r²SCAN linear response, with a classical Monte Carlo", "program": "The DFT code and UppASD 6.0.2"}, "notes": ["The spins are turned slightly, with all the electrons free to relax, and the energy is mapped on E = −Σ J e·e over pairs of unit vectors, so a positive J favours parallel spins.", "The model leaves out anisotropy, which can hold a collinear order against a small gain.", "The Curie–Weiss temperature is much rougher than an ordering temperature, and can have the wrong sign where couplings compete.", "A coupling's neighbours are the number of such pairs that an atom of its first site has, on average.", "The values leave out spin–orbit coupling.", "The remaining notes are on the crystal's structure and ground state.", "r²SCAN can give a metal moments that are too large, or that the real one lacks, and can choose the wrong order."], "caution": "Some of these results are doubtful; see the notes after them.", "values": {"neel_temperature_K": null, "mean_field_temperature_K": null, "curie_weiss_temperature_K": 69, "model_keeps_the_order": false, "magnon_bandwidth_meV": null, "mean_spins_with_what_they_induce_μB": {"Ti": 1.0}, "chief_couplings": [{"pair": "Ti–Ti", "distance_Å": 2.87, "neighbours": 2, "spins": "parallel", "J_meV": 8.3}, {"pair": "Ti–Ti", "distance_Å": 2.87, "neighbours": 2, "spins": "opposed", "J_meV": 2.2}, {"pair": "Ti–Ti", "distance_Å": 4.06, "neighbours": 2, "spins": "parallel", "J_meV": -3.6}, {"pair": "Ti–Ti", "distance_Å": 4.06, "neighbours": 2, "spins": "opposed", "J_meV": 1.1}, {"pair": "Ti–Ti", "distance_Å": 5.74, "neighbours": 4, "spins": "opposed", "J_meV": -6.3}, {"pair": "Ti–Ti", "distance_Å": 6.42, "neighbours": 2, "spins": "parallel", "J_meV": 2.2}, {"pair": "Ti–Ti", "distance_Å": 6.42, "neighbours": 6, "spins": "67% opposed", "J_meV": 0.7}, {"pair": "Ti–Ti", "distance_Å": 8.61, "neighbours": 2, "spins": "parallel", "J_meV": 1.3}, {"pair": "Ti–Ti", "distance_Å": 8.61, "neighbours": 2, "spins": "opposed", "J_meV": -0.3}, {"pair": "Ti–Ti", "distance_Å": 8.65, "neighbours": 8, "spins": "half opposed", "J_meV": 0.9}]}, "structure": {"origin_choice": 2, "cell": {"a": 4.059, "c": 7.641}, "sites": [["Sc", "2c", 0.25, 0.25, 0.348], ["Ti", "2a", 0.75, 0.25, 0], ["Sb", "2c", 0.25, 0.25, 0.7343]], "relaxed_in": "r²SCAN", "starting_structure": "a calculated one from the Alexandria database"}, "ground_state": {"method": "r²SCAN", "program": "dft", "energy_above_hull_meV_per_atom": 0, "magnetic_order": "antiferromagnetic"}, "notes_on_the_results": {"notes": ["The state that began with all its spins parallel has moments of quite other sizes, and lies 17 meV per spin above this order in r²SCAN, which is far more than in the model. So its spins don't follow the model, and none of these values can be relied on.", "In this calculation it is a metal.", "All of one atom's couplings add up to: Ti +34.5 meV. In such a sum each counts as positive where it favours this order. The model fades them out between 12 and 24 Å, and each sum is of the faded ones, though the chief couplings are given whole. Pairs that the crystal's symmetry relates have different couplings in this order, which no Heisenberg model on a rigid lattice would give. One cause may be that the order strains the cell, so that the pairs' lengths differ from those listed by up to 0.07 Å. The couplings are therefore averaged, and then add up to: Ti +27.8 meV. In the model, parallel spins lie 5.0 meV per spin above this order, with the structure held.", "Cooled in UppASD, the model ends in a spiral or canted state, 0.69 meV per spin below this order. That gain is 4.7% of the cooled state's energy. In that state the Ti–Ti pairs at 2.87 Å that are opposed in this order have a mean cosine of +0.14, and the Ti–Ti pairs at 2.87 Å that are parallel in this order have a mean cosine of +0.14. That is for the averaged couplings. With those that were calculated, a small turn lowers this order's energy.", "In a classical Monte Carlo (UppASD) the cooled state orders at 72 K, against 113 K in mean field. Since that state isn't the collinear order that was calculated, neither of its temperatures is given as a value. Couplings from small turns may not hold so far from the calculated order, so they suggest only that turning some spins would lower it. In one direction its order has next to no stiffness, since its layers or chains are hardly coupled or since couplings cancel, and a lone layer or chain of such spins never quite orders. So the Monte Carlo's figure is only an estimate: the temperature at which the order spreads across the finite sample that was simulated, or across one of its layers. Whether and where the real crystal orders would depend on its anisotropy and on quantum fluctuations, which are left out.", "The response is on a k-mesh of 396 points, with a smearing of 0.1 eV.", "A metal's distant couplings converge slowly. In our test on 142 metals of up to 16 atoms, by the force theorem, a k-mesh 1.5 times as fine, with the couplings faded out by 36 Å, changed the mean-field temperature by a median 1%. It changed those stiffnesses and magnon speeds that we would give as values by a median 3%, and one in ten by over 14%, and it reversed the order's stability against small turns in 9 of the metals.", "The remaining notes are on the crystal's structure and ground state.", "In its magnetic order, a distortion strains the crystal by up to 0.8% and shifts atoms by up to 0.02 Å, which is averaged out in the structure that is given."]}, "run_times": {"this_property": ["r²SCAN single point (12 atoms, 64 k-points, spin-polarised, light settings): 17 s on 4 vCPUs (AMD EPYC).", "r²SCAN single point with exchange couplings (12 atoms, 396 k-points, spin-polarised): 12 min on 16 vCPUs (Intel Xeon).", "UppASD, classical Heisenberg Monte Carlo temperature scan with the model's ground state (4 spins and 1,836 couplings per cell, supercells of some thousands of spins): 11 min on 2 vCPUs (AMD EPYC).", "Together these used 3.5 vCPU-hours."]}}